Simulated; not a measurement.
{"formula": "Sr2RhPt3Bi4", "space_group": "P-4m2", "property": "relaxed structure and formation energy", "method": {"name": "r²SCAN+rVV10", "program": "dft"}, "notes": ["A learned potential took the relaxation's first steps, and DFT finished it. No distortion of lower symmetry was looked for, except any that an order of spins or orbitals brings, so the crystal may be unstable against one.", "The values with spin–orbit coupling rest on a further run, with no atom moved. All the others leave it out. In our tests on four compounds of Pb, formation energies lay 0.12 eV per atom below measured enthalpies on average without the coupling, and 0.03 below with it.", "The hull is built from a list of measured and predicted phases of these elements, in the same method. Most of those were relaxed by a learned potential and then loosely by DFT, which in a few left the potential's cell as it was.", "In our tests the cohesive energies of 22 transition metals missed by 0.4 eV per atom on average, and a compound carries its elements' errors in proportion.", "Without spin–orbit coupling, which lowers free atoms of Tl, Pb, Bi and Po, the cohesive energy is too high.", "The states at the Fermi level are averaged over about 0.1 eV.", "A label such as Pt1 counts that element's sites, in the structure's order.", "The formation energy is relative to fcc Sr (ferromagnetic in r²SCAN+rVV10, unlike the real metal; the moments lower that metal by about 8 meV per Sr atom), fcc Rh, fcc Pt and rhombohedral Bi.", "Our list of phases has no other structure of this formula, so none was compared."], "values": {"formation_energy_eV_per_atom": -0.558, "energy_above_hull_meV_per_atom": 72, "cohesive_energy_eV_per_atom": 4.38, "band_gap_eV": 0.0, "states_at_fermi_level_per_eV_per_atom": 0.58, "unenhanced_sommerfeld_coefficient_mJ_per_K2_per_mol_of_atoms": 1.36, "density_g_per_cm3": 11.31, "volume_Å3_per_atom": 24.96, "magnetic_order": "none", "formation_energy_with_spin_orbit_eV_per_atom": -0.475, "band_gap_with_spin_orbit_eV": 0.0, "states_at_fermi_level_with_spin_orbit_per_eV_per_atom": 0.56, "dimensions_of_bonding": 3, "is_polar": false, "nearest_neighbours_Å": {"Pt–Bi": 2.69, "Rh–Bi": 2.73, "Sr–Rh": 3.51}, "neighbours": {"Sr": "2 Rh at 3.51 Å, 6 Pt (2 at 3.51 and 4 at 3.69 Å) and 9 Bi (4 at 3.63, 4 at 3.71 and 1 at 3.85 Å)", "Rh": "4 Bi at 2.73 Å, 4 Pt at 3.41 Å and 4 Sr at 3.51 Å", "Pt1": "4 Bi at 2.73 Å, 4 Rh at 3.41 Å and 4 Sr at 3.51 Å", "Pt2": "5 Bi (1 at 2.69 and 4 at 2.78 Å) and 4 Sr at 3.69 Å", "Bi1 and Bi2": "4 Pt at 2.78 Å, 4 Bi at 3.41 Å and 4 Sr at 3.71 Å [distorted cuboctahedron]", "Bi3": "3 Pt (1 at 2.69 and 2 at 2.73 Å), 2 Rh at 2.73 Å and 5 Sr (4 at 3.63 and 1 at 3.85 Å)"}, "lowest_mixture_of_other_formulas": [{"formula": "SrPtBi", "space_group": "Pnma", "share_of_atoms": 0.4, "formation_energy_eV_per_atom": -0.868, "structure_is_from": "Alexandria"}, {"formula": "RhBi2", "space_group": "P2_1/c", "share_of_atoms": 0.3, "formation_energy_eV_per_atom": -0.232, "structure_is_from": "the Materials Project"}, {"formula": "SrPt2", "space_group": "Fd-3m", "share_of_atoms": 0.2, "formation_energy_eV_per_atom": -0.928, "structure_is_from": "the Materials Project"}, {"formula": "PtBi2", "space_group": "Pbca", "share_of_atoms": 0.1, "formation_energy_eV_per_atom": -0.274, "structure_is_from": "the Materials Project"}], "energy_above_that_mixture_meV_per_atom": 72}, "structure": {"cell": {"a": 4.817, "c": 10.756}, "sites": [["Sr", "2g", 0, 0.5, 0.2376], ["Rh", "1a", 0, 0, 0], ["Pt", "1b", 0.5, 0.5, 0], ["Pt", "2g", 0, 0.5, 0.6295], ["Bi", "1c", 0.5, 0.5, 0.5], ["Bi", "1d", 0, 0, 0.5], ["Bi", "2g", 0, 0.5, 0.8796]], "relaxed_in": "r²SCAN+rVV10", "before_relaxation": {"source": "a calculated one from the Alexandria database", "space_group": "P-4m2", "cell": {"a": 4.871, "c": 10.983}, "sites": [["Sr", "2g", 0, 0.5, 0.2343], ["Rh", "1a", 0, 0, 0], ["Pt", "1b", 0.5, 0.5, 0], ["Pt", "2g", 0, 0.5, 0.6319], ["Bi", "1c", 0.5, 0.5, 0.5], ["Bi", "1d", 0, 0, 0.5], ["Bi", "2g", 0, 0.5, 0.8801]]}}, "notes_on_the_results": {"notes": ["No lower state came from starting with parallel or opposed spins."], "on_the_method": {"known_error": "On compounds with a large volume per atom in our tests, it missed measured formation enthalpies by 0.06 eV per atom and volumes by 1.7% on average. Its competing phases and elements may have used any of our builds. Put on one zero, their energies agreed within 0.13 meV per atom in nine of ten, but about one magnetic run in fifty ended in another state."}}, "run_times": {"relaxation_and_ground_state": ["The learned potential PET-MAD, first guess at the structure, which DFT may not use (10 atoms): 14 s on 4 vCPUs (Intel Xeon).", "r²SCAN+rVV10 single point, 7 runs (10 atoms): from 12 s (150 k-points, light settings) to 36 s (384 k-points) on 4 vCPUs (Intel Xeon), summing to 2.5 min.", "r²SCAN+rVV10 single point, 3 runs (20 atoms, spin-polarised, light settings): from 36 s (75 k-points) to 43 s (64 k-points) on 16 vCPUs (Intel Xeon), summing to 2.0 min.", "r²SCAN+rVV10 relaxation (10 atoms, 144 k-points, 6 steps): 19 s on 16 vCPUs (Intel Xeon).", "r²SCAN+rVV10 single point with band energies (10 atoms, 192 k-points, bands at 101 k-points): 19 s on 16 vCPUs (Intel Xeon).", "r²SCAN+rVV10 single point with density of states (10 atoms, 72 k-points, 576-point k-mesh for the density of states): 12 s on 16 vCPUs (Intel Xeon).", "r²SCAN+rVV10+SOC single point with density of states (10 atoms, 72 k-points, 576-point k-mesh for the density of states): 59 s on 16 vCPUs (Intel Xeon).", "Together these used 72 vCPU-minutes."]}}